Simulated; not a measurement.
{"step": "Nb(CH3)2Cl* → Nb(CH3)Cl* + CH3*", "face": "NbSi₂(10-12)", "about": "Part of a network of reactions for the thermal atomic layer deposition of NbSi2 on itself. The slab was cut from the crystal at rev-vdW-DF2's lattice (a = 4.810, c = 6.607 Å), and is 7.6 Å thick, with its lowest 52% of atoms held and Si outermost. In rev-vdW-DF2 it had the lowest surface energy, by only 1 to 3%, of 24 endings of 6 low-index faces that aren't polar, each in its smallest cell, at chemical potentials midway between those of the film's equilibria with its two neighbouring solids. In rev-vdW-DF2's tests of this slab with Cl, CO and an adatom, a finer k-mesh than the energies' moved an energy of adsorption by up to 0.006 eV (0.5%), a wider cell (where the site was the same) by 0.01 eV (1.0%), and more held layers by 0.03 eV (2.5%), where the percentages are of those energies' mean size.", "method": "Plane-wave PAW DFT in our DFT code. rev-vdW-DF2 made the structures and vibrations, from starts that learned potentials proposed, and r²SCAN+rVV10, optB88-vdW and RPBE are single points on those structures. optB88-vdW is close kin to rev-vdW-DF2, so their agreement shows little, and RPBE has no dispersion, so it binds large fragments too weakly. A star marks what is adsorbed. Each fragment is alone in its cell on a clean face, where a film that grows is crowded and rough. Energies are electronic, with no zero-point energy unless they say so. The slab is Nb27Si60, with its lowest 45 atoms held, in a cell of 1.53 nm² by 25 Å, with a dipole correction. Its k-mesh is 2×2 shifted for structures and 3×3 shifted for energies, which are extrapolated from a Gaussian smearing of 0.2 eV. Each energy had a search for lower electronic states. rev-vdW-DF2's also tested for a magnet, and the other methods have spin only where it found one. Wavenumbers are with the slab held still, so by the reduced mass the stretch of a bond to one of its atoms is too low, by up to about half where that atom is much the lighter. Reactants and products are each at their lowest found, and apart, from runs that aren't among those timed here. Atoms count as bonded within 1.22 times the sum of their covalent radii plus 0.1 Å, and hollows of different stacking aren't told apart.", "search": "The learned potential PET-MAD began 18 scans and 40 guesses with the bonds half made, and refined the lowest, which it also tried at 24 other places. Another learned potential climbed from 32 copies of the lowest tops. DFT tried 4 of the lowest paths, and a lower one may exist. Moves between sites and conformers are taken to be faster than the step. One calculator jumped between all these structures, which is the likely cause of any warning on its trajectory's energy.", "known_errors": ["Against 15 barriers of small molecules on Ru, Rh, Ir and NiAl, derived from measurements (three are those of functionals that match molecular beams, one of them RPBE), the mean absolute error was 0.41 eV (46% of the mean size) in rev-vdW-DF2, 0.50 (55%) in r²SCAN+rVV10, 0.35 (39%) in optB88-vdW and 0.16 (18%) in RPBE. On average rev-vdW-DF2 put the 7 from the gas 0.56 eV (77%) too low, the 5 splittings on the surface 0.29 eV (31%) too low and the 3 recombinations 0.28 eV (22%) too high. In rev-vdW-DF2, 29 differences between them of over 0.2 eV (0.87 on average) were 58% off, and 86% had the right sign. So rev-vdW-DF2 missed our pass mark (0.2 eV and 25%, with differences under 50% off and 85% right in sign). RPBE met it. Trends between faces are barely tested. No measured case had a halogen, a precursor or a large ligand, or was on Mo or a silicide.", "In all 26 whole reactions that were checked against tabulated enthalpies (of metal halides, carbonyls and RuO₄), all four methods put the way from the gaseous precursor to the film too far uphill, by a mean 1.6 to 1.9 eV a molecule (47% to 57% of the mean size). Their spread doesn't show this error, and how it's shared among the steps is unknown.", "A random 162 steps were searched again on PET-MAD alone, about three times as hard and from another seed. In rev-vdW-DF2 its top was over 0.1 eV lower (about 14% of a typical barrier) in 24, and that much higher in 11. Only 10 of the lower ones were converged saddles that lead to the products, and those were at most 0.5 eV lower.", "As a test of the program alone, VASP made r²SCAN+rVV10 single points on the same structures for 1099 steps of smaller fragments without spin. Its barriers differed from our DFT code's by a mean 0.004 eV (0.6% of their mean size), and by at most 0.03."], "outcome": "The top is a saddle that was converged on DFT's forces, with a negative curvature along its mode. DFT relaxations from its two sides gave the structures before and after it. Those could stop at 0.05 eV/Å, so either may be a shelf and no true minimum.", "top_above_the_reactants_eV": {"rev-vdW-DF2": 0.42, "r²SCAN+rVV10": 0.62, "optB88-vdW": 0.46, "RPBE": 0.38, "range": "0.24 eV, 51% of their mean size (0.20 eV without RPBE)"}, "reaction_energy_eV": {"rev-vdW-DF2": -0.71, "r²SCAN+rVV10": -0.7, "optB88-vdW": -0.65, "RPBE": -0.8, "range": "0.15 eV, 21% of their mean size (0.06 eV without RPBE)", "signs": "agree"}, "rates": {"about": "By transition-state theory, at kT/h over the highest in free energy of the top and the two sides, with no tunnelling, diffusion or count of equivalent paths. Where two fragments meet, a constant is per site, and is to be multiplied by both coverages. The adsorbate's atoms vibrate harmonically on a rigid slab, with imaginary modes and those under 50 cm⁻¹ raised to that, which understates the entropy of what is loosely bound.", "°C": [200, 300, 400], "forward": {"rev-vdW-DF2_zero_point_change_to_the_top_eV": -0.02, "rev-vdW-DF2_prefactor_over_the_top_at_300_°C_per_s": "6.7e+12", "log10_rate_constant_per_s": {"rev-vdW-DF2": [8.5, 9.2, 9.8], "r²SCAN+rVV10": [6.4, 7.5, 8.3], "optB88-vdW": [8.1, 9.0, 9.5], "RPBE": [8.9, 9.6, 10.1], "range": [2.5, 2.1, 1.8], "range_without_RPBE": [2.1, 1.7, 1.5]}}, "backward": {"rev-vdW-DF2_zero_point_change_to_the_top_eV": -0.04, "rev-vdW-DF2_prefactor_over_the_top_at_300_°C_per_s": "7.5e+12", "log10_rate_constant_per_s": {"rev-vdW-DF2": [1.1, 3.2, 4.7], "r²SCAN+rVV10": [-0.8, 1.6, 3.4], "optB88-vdW": [1.5, 3.5, 5.0], "RPBE": [0.6, 2.8, 4.3], "range": [2.3, 1.9, 1.6], "range_without_RPBE": [2.3, 1.9, 1.6]}}}, "in_rev-vdW-DF2": {"apart": {"Nb(CH3)2Cl*": "Nb to 2 Nb and 4 Si; C to 1 Nb; Cl to 1 Nb", "Nb(CH3)Cl*": "Nb to 2 Nb and 4 Si; C to 1 Nb; H to 1 Nb", "CH3*": "C to 1 Nb and 1 Si; H to 1 Nb"}, "along_the_path": {"before": {"eV_against_the_top_on_the_structures_mesh": -0.38, "parting_Nb1–C6_Å": 2.27, "bonded": "Nb to 2 Nb and 4 Si; C to 1 Nb (×2); H to 1 Nb (×2)"}, "top": {"eV_against_the_top_on_the_structures_mesh": 0.0, "parting_Nb1–C6_Å": 3.3, "bonded": "Nb to 2 Nb and 4 Si; C to 1 Nb (×2); H to 1 Nb"}, "after": {"eV_against_the_top_on_the_structures_mesh": -1.08, "parting_Nb1–C6_Å": 4.5, "bonded": "Nb to 2 Nb and 4 Si; C to 1 Nb; H to 1 Nb (×2); C to 1 Nb and 1 Si"}}, "at_the_top": {"bonds_to_the_slab_Å": {"Nb1–Si(s)": [2.59, 2.61, 2.62, 2.83], "Nb1–Nb(s)": [2.97, 3.35], "C2–Nb(s)": [2.62], "H5–Nb(s)": [2.26], "C6–Nb(s)": [2.36]}, "own_bonds_Å": {"Nb1–C2": 2.24, "Nb1–Cl10": 2.35}, "bader_charge_e": -0.18, "bader_charges_e": {"Nb1": 1.28, "C2": -0.46, "C6": -0.38, "Cl10": -0.58}, "work_function_eV": {"clean": 4.98, "with_it": 4.96}, "d_band_centre_of_the_bonded_atoms_when_clean_eV": 0.64, "largest_move_of_a_slab_atom_Å": 0.21, "wavenumbers_cm-1": "90i 53 66 111 131 138 169 183 249 257 291 351 358 434 567 600 613 660 1150 1211 1315 1360 1381 1385 2700 2801 2909 2945 2994 3004", "structure_Å": "Nb1 0.00 0.00 1.03; C2 0.37 2.01 1.95; H3 1.27 1.87 2.57; H4 -0.53 2.09 2.58; H5 0.48 3.05 1.53; C6 -3.05 -1.05 1.73; H7 -2.18 -0.63 2.28; H8 -3.90 -0.39 1.98; H9 -3.21 -2.04 2.18; Cl10 0.63 -1.23 2.93; Si(s) -0.30 -0.16 -1.56; Nb(s) -2.70 -1.13 -0.60; Nb(s) 0.48 2.41 -0.64; Si(s) 1.54 -1.71 -0.63; Si(s) 2.31 0.61 -0.06; Si(s) -1.96 1.33 -0.02"}}, "doubts": ["Some of these results are doubtful; see the notes after them."], "notes_on_the_results": {"doubts": ["Nb(CH3)2Cl* moves distant atoms of the slab by up to 0.94 Å, so its energy may include a change of the face itself."]}, "run_times": ["a search for a fragment's poses with the learned potential PET-MAD (97 atoms): 822 s on 16 vCPUs (AMD EPYC).", "a search for a step's saddles with the learned potential PET-MAD (97 atoms): 1,576 s on 16 vCPUs (Intel Xeon).", "rev-vdW-DF2 search for a saddle and its ends in our DFT code, with the learned potential PET-MAD choosing the steps, 2 runs (97 atoms): 624 to 4,643 s each on 16 vCPUs (AMD EPYC, Intel Xeon).", "rev-vdW-DF2 relaxation of a slab in our DFT code (87 atoms): 33 s on 16 vCPUs (AMD EPYC).", "rev-vdW-DF2 single point on a slab in our DFT code, with a search for lower electronic states, 3 runs (87 to 97 atoms): 16 to 273 s each on 16 vCPUs (AMD EPYC).", "r²SCAN+rVV10 single point on a slab in our DFT code, with a search for lower electronic states, 2 runs (87 to 97 atoms): 89 to 359 s each on 16 vCPUs (AMD EPYC).", "optB88-vdW single point on a slab in our DFT code, with a search for lower electronic states, 2 runs (87 to 97 atoms): 48 to 64 s each on 16 vCPUs (AMD EPYC).", "RPBE single point on a slab in our DFT code, with a search for lower electronic states, 2 runs (87 to 97 atoms): 24 to 116 s each on 16 vCPUs (AMD EPYC, Intel Xeon).", "searches for saddles and their ends with a learned potential, and not DFT (97 atoms): 49 s on one shared H100.", "rev-vdW-DF2 force constants of an adsorbate by finite differences in our DFT code, 2 runs (97 atoms): 769 to 1,052 s each on 16 vCPUs (Intel Xeon)."]}